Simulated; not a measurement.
{"series": "recombinative desorption, as the reaction changes (crystal: GaN; face: (10-10); cover of the other sites: none; site: two bonded surface atoms; a guest atom: with one In atom in the nearest like top site that isn't bonded to the site)", "what_changes": "the reaction", "about": "These values are gathered from the members' own records, and the series may have further members that aren't given here. A pair of members is compared in the methods that have both. The methods disagree on it if two put it in opposite orders, each by more than any stated margin, and it's otherwise too close to tell if one is within that margin. Signs are counted likewise. A percentage is null where the mean size is within the margin. Agreement between methods doesn't show that they're right.", "quantities": [{"quantity": "the barrier from the lowest earlier minimum on the surface to the saddle, in eV", "methods_and_checks": ["Plane-wave PAW DFT on slabs in the DFT code, with no zero-point terms. A learned potential proposed the structures, r²SCAN+rVV10 converged them, and any other method is a single point on those. This sort of step missed our check against measurements. Against 6 measured barriers to the desorption of H₂ from Si, Ge and diamond, and of HCl and HBr from Ge, with zero-point terms added and the lowest of our mechanisms for each, r²SCAN+rVV10 was off by 0.33 eV on average (15% of their mean size), and too high in 4. On the same structures the error was 0.34 eV (15%) in HSE06-D3(BJ), 0.43 eV (19%) in rev-vdW-DF2, 0.49 eV (21%) in RPBE. Of 8 differences over 0.3 eV between those cases, r²SCAN+rVV10 had the right sign in 8, and was off by 0.63 eV (39%) on average. Most of the references rest on desorption peaks with an assumed prefactor, and are uncertain by about 15%. The largest misses, on diamond, are each for one mechanism. RPBE has no dispersion term, so can put a state that dispersion binds, as it does a large adsorbed molecule, far too high. The methods' agreement is therefore also counted without it."], "members": [{"member": "CH₃* + H* → CH₄(g), at two bonded surface atoms (Ga–CH₃ and N–H)", "r²SCAN+rVV10": 2.4, "HSE06-D3(BJ)": 2.46, "rev-vdW-DF2": 2.33, "RPBE": 2.36, "ωB97M-V": 2.62}, {"member": "H* + H* → H₂(g), at two bonded surface atoms (Ga–H and N–H)", "r²SCAN+rVV10": 2.47, "HSE06-D3(BJ)": 2.53, "rev-vdW-DF2": 2.39, "RPBE": 2.4, "ωB97M-V": 2.68}], "agreement": {"margin": 0.03, "all methods but RPBE": {"on_each_member's_sign": {"agree": 2, "disagree": 0}, "on_each_pair's_order": {"agree": 1, "disagree": 0}}, "all methods": {"on_each_member's_sign": {"agree": 2, "disagree": 0}, "on_each_pair's_order": {"agree": 1, "disagree": 0}}, "HSE06-D3(BJ) against r²SCAN+rVV10": {"on_each_member's_sign": {"agree": 2, "disagree": 0}, "on_each_pair's_order": {"agree": 1, "disagree": 0}, "mean_difference": 0.06, "mean_absolute_difference_as_percent_of_the_mean_size": 2.5, "mean_absolute_difference_in_changes_between_members_as_percent_of_their_mean_size": 0.0}, "rev-vdW-DF2 against r²SCAN+rVV10": {"on_each_member's_sign": {"agree": 2, "disagree": 0}, "on_each_pair's_order": {"agree": 1, "disagree": 0}, "mean_difference": -0.075, "mean_absolute_difference_as_percent_of_the_mean_size": 3.1, "mean_absolute_difference_in_changes_between_members_as_percent_of_their_mean_size": 14.3}, "ωB97M-V against r²SCAN+rVV10": {"on_each_member's_sign": {"agree": 2, "disagree": 0}, "on_each_pair's_order": {"agree": 1, "disagree": 0}, "mean_difference": 0.215, "mean_absolute_difference_as_percent_of_the_mean_size": 8.8, "mean_absolute_difference_in_changes_between_members_as_percent_of_their_mean_size": 14.3}, "RPBE against r²SCAN+rVV10": {"on_each_member's_sign": {"agree": 2, "disagree": 0}, "on_each_pair's_order": {"agree": 1, "disagree": 0}, "mean_difference": -0.055, "mean_absolute_difference_as_percent_of_the_mean_size": 2.3, "mean_absolute_difference_in_changes_between_members_as_percent_of_their_mean_size": 42.9}}}, {"quantity": "the largest rise on the whole way from the reactants to the products, any desorption included, in eV", "methods_and_checks": ["Plane-wave PAW DFT on slabs in the DFT code, with no zero-point terms. A learned potential proposed the structures, r²SCAN+rVV10 converged them, and any other method is a single point on those. This sort of step missed our check against measurements. Against 6 measured barriers to the desorption of H₂ from Si, Ge and diamond, and of HCl and HBr from Ge, with zero-point terms added and the lowest of our mechanisms for each, r²SCAN+rVV10 was off by 0.33 eV on average (15% of their mean size), and too high in 4. On the same structures the error was 0.34 eV (15%) in HSE06-D3(BJ), 0.43 eV (19%) in rev-vdW-DF2, 0.49 eV (21%) in RPBE. Of 8 differences over 0.3 eV between those cases, r²SCAN+rVV10 had the right sign in 8, and was off by 0.63 eV (39%) on average. Most of the references rest on desorption peaks with an assumed prefactor, and are uncertain by about 15%. The largest misses, on diamond, are each for one mechanism. RPBE has no dispersion term, so can put a state that dispersion binds, as it does a large adsorbed molecule, far too high. The methods' agreement is therefore also counted without it."], "members": [{"member": "CH₃* + H* → CH₄(g), at two bonded surface atoms (Ga–CH₃ and N–H)", "r²SCAN+rVV10": 2.4, "HSE06-D3(BJ)": 2.46, "rev-vdW-DF2": 2.33, "RPBE": 2.36, "ωB97M-V": 2.62}, {"member": "H* + H* → H₂(g), at two bonded surface atoms (Ga–H and N–H)", "r²SCAN+rVV10": 2.47, "HSE06-D3(BJ)": 2.53, "rev-vdW-DF2": 2.39, "RPBE": 2.4, "ωB97M-V": 2.68}], "agreement": {"margin": 0.03, "all methods but RPBE": {"on_each_member's_sign": {"agree": 2, "disagree": 0}, "on_each_pair's_order": {"agree": 1, "disagree": 0}}, "all methods": {"on_each_member's_sign": {"agree": 2, "disagree": 0}, "on_each_pair's_order": {"agree": 1, "disagree": 0}}, "HSE06-D3(BJ) against r²SCAN+rVV10": {"on_each_member's_sign": {"agree": 2, "disagree": 0}, "on_each_pair's_order": {"agree": 1, "disagree": 0}, "mean_difference": 0.06, "mean_absolute_difference_as_percent_of_the_mean_size": 2.5, "mean_absolute_difference_in_changes_between_members_as_percent_of_their_mean_size": 0.0}, "rev-vdW-DF2 against r²SCAN+rVV10": {"on_each_member's_sign": {"agree": 2, "disagree": 0}, "on_each_pair's_order": {"agree": 1, "disagree": 0}, "mean_difference": -0.075, "mean_absolute_difference_as_percent_of_the_mean_size": 3.1, "mean_absolute_difference_in_changes_between_members_as_percent_of_their_mean_size": 14.3}, "ωB97M-V against r²SCAN+rVV10": {"on_each_member's_sign": {"agree": 2, "disagree": 0}, "on_each_pair's_order": {"agree": 1, "disagree": 0}, "mean_difference": 0.215, "mean_absolute_difference_as_percent_of_the_mean_size": 8.8, "mean_absolute_difference_in_changes_between_members_as_percent_of_their_mean_size": 14.3}, "RPBE against r²SCAN+rVV10": {"on_each_member's_sign": {"agree": 2, "disagree": 0}, "on_each_pair's_order": {"agree": 1, "disagree": 0}, "mean_difference": -0.055, "mean_absolute_difference_as_percent_of_the_mean_size": 2.3, "mean_absolute_difference_in_changes_between_members_as_percent_of_their_mean_size": 42.9}}}, {"quantity": "the reaction energy, in eV", "methods_and_checks": ["Plane-wave PAW DFT on slabs in the DFT code, with no zero-point terms. A learned potential proposed the structures, r²SCAN+rVV10 converged them, and any other method is a single point on those. This sort of step missed our check against measurements. Against 6 measured barriers to the desorption of H₂ from Si, Ge and diamond, and of HCl and HBr from Ge, with zero-point terms added and the lowest of our mechanisms for each, r²SCAN+rVV10 was off by 0.33 eV on average (15% of their mean size), and too high in 4. On the same structures the error was 0.34 eV (15%) in HSE06-D3(BJ), 0.43 eV (19%) in rev-vdW-DF2, 0.49 eV (21%) in RPBE. Of 8 differences over 0.3 eV between those cases, r²SCAN+rVV10 had the right sign in 8, and was off by 0.63 eV (39%) on average. Most of the references rest on desorption peaks with an assumed prefactor, and are uncertain by about 15%. The largest misses, on diamond, are each for one mechanism. RPBE has no dispersion term, so can put a state that dispersion binds, as it does a large adsorbed molecule, far too high. The methods' agreement is therefore also counted without it."], "members": [{"member": "CH₃* + H* → CH₄(g), at two bonded surface atoms (Ga–CH₃ and N–H)", "r²SCAN+rVV10": 1.65, "HSE06-D3(BJ)": 1.74, "rev-vdW-DF2": 1.48, "RPBE": 1.08, "ωB97M-V": 1.75}, {"member": "H* + H* → H₂(g), at two bonded surface atoms (Ga–H and N–H)", "r²SCAN+rVV10": 1.93, "HSE06-D3(BJ)": 2.02, "rev-vdW-DF2": 1.73, "RPBE": 1.55, "ωB97M-V": 2.03}], "agreement": {"margin": 0.03, "all methods but RPBE": {"on_each_member's_sign": {"agree": 2, "disagree": 0}, "on_each_pair's_order": {"agree": 1, "disagree": 0}}, "all methods": {"on_each_member's_sign": {"agree": 2, "disagree": 0}, "on_each_pair's_order": {"agree": 1, "disagree": 0}}, "HSE06-D3(BJ) against r²SCAN+rVV10": {"on_each_member's_sign": {"agree": 2, "disagree": 0}, "on_each_pair's_order": {"agree": 1, "disagree": 0}, "mean_difference": 0.09, "mean_absolute_difference_as_percent_of_the_mean_size": 5.0, "mean_absolute_difference_in_changes_between_members_as_percent_of_their_mean_size": 0.0}, "rev-vdW-DF2 against r²SCAN+rVV10": {"on_each_member's_sign": {"agree": 2, "disagree": 0}, "on_each_pair's_order": {"agree": 1, "disagree": 0}, "mean_difference": -0.185, "mean_absolute_difference_as_percent_of_the_mean_size": 10.3, "mean_absolute_difference_in_changes_between_members_as_percent_of_their_mean_size": 10.7}, "ωB97M-V against r²SCAN+rVV10": {"on_each_member's_sign": {"agree": 2, "disagree": 0}, "on_each_pair's_order": {"agree": 1, "disagree": 0}, "mean_difference": 0.1, "mean_absolute_difference_as_percent_of_the_mean_size": 5.6, "mean_absolute_difference_in_changes_between_members_as_percent_of_their_mean_size": 0.0}, "RPBE against r²SCAN+rVV10": {"on_each_member's_sign": {"agree": 2, "disagree": 0}, "on_each_pair's_order": {"agree": 1, "disagree": 0}, "mean_difference": -0.475, "mean_absolute_difference_as_percent_of_the_mean_size": 26.5, "mean_absolute_difference_in_changes_between_members_as_percent_of_their_mean_size": 67.9}}}]}